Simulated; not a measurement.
{"formula": "LiAlGe", "space_group": "F-43m", "property": "point defect", "of": {"defect": "Al on Ge's site"}, "method": {"name": "HSE06 supercell at one k-point, with the atoms held where r²SCAN left them after a search in PBEsol, and corrected for its size", "program": "VASP 6.6.1, with our DFT code for the band gap and the permittivities, and pydefect 0.10.1 for the correction"}, "notes": ["Only the nearest neighbours are listed, so longer bonds may be left out.", "A shallow level's depth isn't the hybrid's own, since the model takes its mass and permittivity from the study in r²SCAN."], "caution": "The crystal's structure or ground state is in some doubt; see the notes after the results.", "values": {"host_band_gap_eV": 0.42, "stable_charges": [0, -1], "transition_levels": [{"charges": "0/-1", "above_valence_band_eV": 0.02, "below_conduction_band_eV": 0.4, "kind": "shallow acceptor"}]}, "structure": {"cell": {"a": 5.968}, "sites": [["Li", "4a", 0, 0, 0], ["Al", "4b", 0.5, 0.5, 0.5], ["Ge", "4c", 0.25, 0.25, 0.25]], "relaxed_in": "r²SCAN", "starting_structure": "a measured one from the Crystallography Open Database"}, "ground_state": {"method": "r²SCAN", "program": "our DFT code", "energy_above_hull_meV_per_atom": 0, "magnetic_order": "none"}, "notes_on_the_results": {"notes": ["Charges from +3 to −1 were calculated, in a supercell of 48 atoms whose images lie 10.3 Å apart. There, at one mean-value k-point, away from Γ, VASP relaxed 14 defect structures with PBEsol, and then, with r²SCAN, the best at each charge that the defect held. A relaxation stops, often at its first step in the second functional, once it is predicted to gain under 4 meV more in the first or 8 meV in the second, and that gain is counted. One that runs out of steps may have up to 50 meV left. The size correction (after Kumagai and Oba) uses a static permittivity of 16.9.", "VASP then ran HSE06 on two of the defect's structures and on the perfect cell, with the atoms held. Those are the states that were stable in r²SCAN or might become so, and the hybrid hasn't tested any other charge. The valence-band top is the perfect cell's highest level, moved by r²SCAN's step from its k-point to the true top, and the gap of 0.4 eV is HSE06's by our DFT code.", "As the Fermi level rises through the gap, the defect's charge goes from 0 to −1. (0/−1) is shallow: no deeper state of its hole was found, and a hydrogen-like model with a calculated band mass of 0.41 free-electron masses binds it by roughly 0.02 eV. No positive state was found to be stable in the gap.", "Counting from the valence-band top, the study from r²SCAN's energies, in the same gap, has (0/−1) shallow, about 0.02 eV from the valence-band top by a hydrogen-like model.", "At a charge of −1, it has 4 Al at 2.58 Å and 4 Li at 2.59 Å, where Ge had 4 Li at 2.58 Å and 4 Al at 2.58 Å.", "The remaining notes are on the crystal's structure and ground state.", "Learned potentials relaxed some other structures of this formula and put them higher, and DFT didn't calculate them, so one may still be lower.", "In r²SCAN, a gap as narrow as this crystal's is often half the real one, or less."], "on_the_method": {"known_error": "This sort of defect wasn't checked systematically, but donors' levels deeper than 0.1 eV were 0.3 eV from measured ones on average, and anion vacancies' 0.5 eV."}}, "run_times": {"this_property": ["Our DFT code, r²SCAN single point (3 atoms, 6×6×6 k-mesh): 4 s on 4 vCPUs (AMD EPYC).", "Our DFT code, HSE06 single point with band energies (3 atoms, 7×7×7 k-mesh, bands at 2 k-points): 19 s on 16 vCPUs (AMD EPYC).", "Our DFT code, r²SCAN single point with band energies (3 atoms, 7×7×7 k-mesh, bands at 4 k-points): 5 s on 4 vCPUs (AMD EPYC).", "Our DFT code, r²SCAN DFPT Γ-point phonons, permittivity and Born charges with their ground state (3 atoms, 7×7×7 k-mesh, 10×10×10 k-mesh for the density and further k-points of its own for the field's response): 20 s on 4 vCPUs (AMD EPYC).", "pydefect, finite-size charge corrections, 17 runs: 2 to 3 s each on 4 vCPUs, summing to 41 s.", "Its runs, timed or not, include those on the perfect crystal, and the semilocal search for the defect's structures."]}}